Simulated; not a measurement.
{"material": "amorphous Sc₀.₈Ba₀.₂O₁.₄ on 4H-SiC", "family": "amorphous insulators on GaN and silicon carbide", "design": {"channel": "4H-SiC", "host": "Sc", "guest": "Ba", "share": 0.2, "nitrogen": 0}, "what": "one cell of amorphous Sc₀.₈Ba₀.₂O₁.₄", "formula": "Ba9Sc36O63", "method": "Quenched from the melt with the learned potential PET-MAD, which also gave the vibrations, and relaxed with its cell in r²SCAN (our DFT code). The gap with vibrations is from one snapshot, so its difference from the gap at rest is noisy. A gap is at Γ. It passes over one filled level for every 20 anions, and up to as many empty ones that are spread over fewer than ten atoms. Our DFT code is version 0.2.0, and VASP is version 6.6.1, in our patched build r10. PET-MAD gives forces in two ways, as the gradient of its energy and by a quicker direct prediction, which needn't agree with it. This cell was quenched with the gradient, and the glasses in the method's own check against measurements with the direct forces. The optical permittivity is from r²SCAN in VASP.", "check_against_measurements": {"summary": "Barriers for holes were compared with 18 photoemission values from three groups, mostly of simple oxides on GaN. A change of insulator within one group's values was 0.63 eV off, against 1.03 eV for predicting no change, but among the metal oxides alone it was hardly better than predicting no change. Barriers for electrons failed the same check (1.6 eV off, no better than no change), and oxynitrides, the interface's own dipole and the other properties are unchecked.", "properties": {"barrier for holes": {"bar": "missed, with an error in a change of 0.63 eV, where 0.5 was allowed and predicting no change gives 1.03", "least_change_taken_as_resolved": "0.65 eV"}}, "failed": {"barrier for electrons": "an error in a change of 1.63 eV, against a bar of 0.50 and 1.60 for predicting no change"}}, "known_limit": "Against 12 measured cases on GaN and SiC, ten of this method's conduction edges were within about 0.8 eV, as often high as low. MgO's was about 3 eV too low, and that of an oxide of Al and Ti 1.5 eV too high. So a change in the barrier for electrons between insulators was no better than predicting none.", "caveats": ["By our own rule, a cell is partly crystallised if its cations' strongest Bragg peak is over half a perfect crystal's. Glassy ones have 0.15 to 0.4 of it, and some lie between.", "The hybrid's gaps of these glasses can miss those of real films by about 2 eV either way. Silica's is 9.9 eV against a measured 8.9 (Afanas'ev and Stesmans, 2000), and MgO's barriers on GaN are 2.3 eV for holes and 0.1 for electrons, against a measured 1.2 and 2.8 (Supardan and colleagues, 2019)."], "quench_ps": 13.8, "partly_crystallised": false, "density_g_cm3": 3.895, "optical_permittivity_zz": 3.776, "gap_ev": {"r2scan": 3.776, "hse06": 4.758, "dielectric_dependent_pbe0": 5.633, "dielectric_dependent_pbe0_with_vibrations": 5.447}, "cations": {"Ba": {"anions_around": 6.333, "median_bond_angstrom": 2.746}, "Sc": {"anions_around": 5.278, "median_bond_angstrom": 2.083}}, "largest_force_left_ev_angstrom": 0.023, "structure_from_learned_potential": {"lattice_angstrom": [[11.825, 0.0, 0.0], [0.0, 11.825, 0.0], [0.0, 0.0, 11.825]], "sites_fractional": [["Sc", 0.519, 0.5522, 0.0995], ["Ba", 0.9148, 0.1148, 0.5827], ["Sc", 0.3318, 0.3988, 0.9633], ["O", 0.907, 0.5676, 0.6153], ["Sc", 0.3007, 0.7034, 0.8839], ["O", 0.7084, 0.2168, 0.2063], ["Ba", 0.6059, 0.9261, 0.1939], ["Sc", 0.2435, 0.2164, 0.557], ["O", 0.2188, 0.5263, 0.8715], ["O", 0.7042, 0.3541, 0.3801], ["O", 0.5434, 0.3946, 0.1622], ["Sc", 0.7348, 0.8646, 0.7402], ["O", 0.4172, 0.6858, 0.7611], ["O", 0.8034, 0.8132, 0.581], ["O", 0.6877, 0.7732, 0.3437], ["O", 0.7175, 0.004, 0.3725], ["Sc", 0.8401, 0.4035, 0.6974], ["O", 0.7064, 0.8259, 0.909], ["Ba", 0.5478, 0.4031, 0.5311], ["Sc", 0.371, 0.9055, 0.4445], ["Ba", 0.2889, 0.7736, 0.1885], ["Sc", 0.8805, 0.3511, 0.3892], ["O", 0.9944, 0.9691, 0.3478], ["O", 0.191, 0.5796, 0.2203], ["Sc", 0.1214, 0.0325, 0.2424], ["O", 0.9818, 0.2812, 0.016], ["O", 0.2622, 0.9904, 0.3348], ["Sc", 0.5109, 0.0904, 0.6056], ["Sc", 0.0303, 0.5399, 0.273], ["O", 0.5127, 0.8022, 0.5154], ["O", 0.8113, 0.0204, 0.1156], ["O", 0.5865, 0.5886, 0.9396], ["O", 0.1803, 0.0284, 0.8582], ["O", 0.4754, 0.127, 0.1777], ["O", 0.3795, 0.9498, 0.6475], ["Sc", 0.553, 0.575, 0.7801], ["O", 0.8056, 0.7772, 0.1082], ["Sc", 0.4418, 0.2671, 0.7892], ["O", 0.6206, 0.9455, 0.6497], ["Sc", 0.6802, 0.1812, 0.3849], ["Sc", 0.145, 0.8829, 0.9506], ["O", 0.7856, 0.3759, 0.0727], ["O", 0.8237, 0.2398, 0.74], ["O", 0.9744, 0.8449, 0.9543], ["O", 0.2158, 0.3737, 0.0769], ["Sc", 0.0511, 0.477, 0.5642], ["Sc", 0.177, 0.5467, 0.0571], ["O", 0.3259, 0.8396, 0.9742], ["O", 0.0327, 0.366, 0.298], ["O", 0.631, 0.1893, 0.5422], ["O", 0.234, 0.7993, 0.4888], ["Sc", 0.7424, 0.6302, 0.5957], ["Sc", 0.7241, 0.6761, 0.9916], ["O", 0.6864, 0.588, 0.1491], ["O", 0.165, 0.3521, 0.6214], ["O", 0.9283, 0.3507, 0.5505], ["O", 0.392, 0.5715, 0.4607], ["O", 0.9821, 0.145, 0.1943], ["O", 0.3102, 0.2557, 0.4091], ["O", 0.9643, 0.7023, 0.2492], ["Sc", 0.9702, 0.7097, 0.0704], ["Sc", 0.3595, 0.1279, 0.3121], ["O", 0.4606, 0.0554, 0.4383], ["O", 0.9516, 0.4316, 0.8176], ["Sc", 0.2646, 0.4523, 0.7283], ["Sc", 0.2206, 0.9598, 0.7098], ["Sc", 0.9112, 0.4412, 0.985], ["O", 0.1, 0.5712, 0.4344], ["O", 0.6891, 0.4895, 0.6934], ["O", 0.1377, 0.7051, 0.0043], ["O", 0.6966, 0.1762, 0.9782], ["O", 0.1741, 0.574, 0.6456], ["O", 0.5535, 0.1436, 0.7725], ["Ba", 0.0706, 0.2293, 0.8214], ["Sc", 0.4891, 0.8179, 0.676], ["Sc", 0.6741, 0.8776, 0.4796], ["Sc", 0.2483, 0.6378, 0.507], ["O", 0.0114, 0.5254, 0.095], ["O", 0.8493, 0.508, 0.3007], ["O", 0.8722, 0.6162, 0.9528], ["Sc", 0.5198, 0.6795, 0.3851], ["O", 0.4647, 0.6171, 0.2385], ["O", 0.3606, 0.5605, 0.0288], ["O", 0.2751, 0.304, 0.8303], ["O", 0.6434, 0.5916, 0.4733], ["O", 0.3901, 0.2145, 0.6349], ["Sc", 0.7898, 0.6726, 0.2551], ["Ba", 0.3229, 0.0842, 0.0152], ["Ba", 0.0087, 0.79, 0.4503], ["Sc", 0.7103, 0.42, 0.2169], ["O", 0.4544, 0.2781, 0.9663], ["O", 0.1429, 0.0852, 0.6172], ["O", 0.217, 0.1697, 0.1964], ["O", 0.6389, 0.7151, 0.7118], ["O", 0.1859, 0.8075, 0.7876], ["O", 0.155, 0.9447, 0.1084], ["Sc", 0.5721, 0.238, 0.0917], ["Ba", 0.3328, 0.4359, 0.2854], ["O", 0.853, 0.1821, 0.3944], ["O", 0.8138, 0.0002, 0.8147], ["Ba", 0.0219, 0.6548, 0.7924], ["Sc", 0.0857, 0.2781, 0.1602], ["Sc", 0.8296, 0.9205, 0.9817], ["Sc", 0.8314, 0.2024, 0.0836], ["Sc", 0.7142, 0.1416, 0.8179], ["Sc", 0.8689, 0.049, 0.2806], ["O", 0.4488, 0.8335, 0.3141], ["O", 0.4426, 0.4378, 0.7488]]}, "structure_after_r2scan": {"lattice_angstrom": [[11.631, 0.051, 0.173], [0.051, 11.874, 0.261], [0.173, 0.261, 11.933]], "sites_fractional": [["Sc", 0.5186, 0.5537, 0.1], ["Ba", 0.9028, 0.1146, 0.589], ["Sc", 0.3374, 0.4022, 0.9622], ["O", 0.9079, 0.5729, 0.6159], ["Sc", 0.3032, 0.7039, 0.8907], ["O", 0.7122, 0.2153, 0.2061], ["Ba", 0.6076, 0.9331, 0.1946], ["Sc", 0.2401, 0.2189, 0.5598], ["O", 0.2162, 0.527, 0.8748], ["O", 0.6956, 0.3497, 0.3757], ["O", 0.5401, 0.3941, 0.1607], ["Sc", 0.7333, 0.864, 0.7371], ["O", 0.416, 0.6828, 0.7629], ["O", 0.8033, 0.8146, 0.5777], ["O", 0.687, 0.7757, 0.3414], ["O", 0.7145, 0.0042, 0.3703], ["Sc", 0.8382, 0.4054, 0.7002], ["O", 0.7072, 0.8249, 0.9052], ["Ba", 0.5526, 0.4055, 0.535], ["Sc", 0.3698, 0.9055, 0.4447], ["Ba", 0.2917, 0.7746, 0.1894], ["Sc", 0.8781, 0.3476, 0.3898], ["O", 0.9938, 0.9654, 0.3446], ["O", 0.1919, 0.5805, 0.2189], ["Sc", 0.1227, 0.0327, 0.2405], ["O", 0.99, 0.2854, 0.0164], ["O", 0.2628, 0.9924, 0.3356], ["Sc", 0.5077, 0.088, 0.6069], ["Sc", 0.0294, 0.5373, 0.2737], ["O", 0.5104, 0.7969, 0.5149], ["O", 0.8198, 0.0192, 0.1145], ["O", 0.5923, 0.5839, 0.9397], ["O", 0.1872, 0.0326, 0.8599], ["O", 0.4774, 0.1272, 0.1757], ["O", 0.3764, 0.9487, 0.6408], ["Sc", 0.5528, 0.573, 0.7839], ["O", 0.8009, 0.7759, 0.1041], ["Sc", 0.4373, 0.2647, 0.7898], ["O", 0.6154, 0.9412, 0.6451], ["Sc", 0.6739, 0.1778, 0.3865], ["Sc", 0.1489, 0.8859, 0.9537], ["O", 0.7836, 0.3737, 0.0645], ["O", 0.8199, 0.243, 0.7459], ["O", 0.9759, 0.8506, 0.9565], ["O", 0.2254, 0.3788, 0.0849], ["Sc", 0.0491, 0.4767, 0.5673], ["Sc", 0.1795, 0.5474, 0.0594], ["O", 0.3316, 0.8399, 0.9726], ["O", 0.0346, 0.364, 0.2998], ["O", 0.6366, 0.1835, 0.5473], ["O", 0.2334, 0.7943, 0.4811], ["Sc", 0.7429, 0.6333, 0.5958], ["Sc", 0.7249, 0.6756, 0.9901], ["O", 0.6865, 0.5848, 0.1482], ["O", 0.1641, 0.3528, 0.6287], ["O", 0.9219, 0.3556, 0.5502], ["O", 0.3962, 0.5669, 0.4602], ["O", 0.9824, 0.1495, 0.1953], ["O", 0.3059, 0.2528, 0.4089], ["O", 0.9598, 0.6988, 0.2471], ["Sc", 0.9697, 0.7096, 0.0695], ["Sc", 0.3583, 0.1296, 0.3104], ["O", 0.4661, 0.0571, 0.4364], ["O", 0.9527, 0.4339, 0.8144], ["Sc", 0.2602, 0.453, 0.734], ["Sc", 0.2194, 0.9651, 0.7134], ["Sc", 0.9165, 0.4429, 0.9828], ["O", 0.1012, 0.5671, 0.4329], ["O", 0.6861, 0.4907, 0.6931], ["O", 0.1408, 0.7081, 0.0058], ["O", 0.6992, 0.1689, 0.9807], ["O", 0.1725, 0.5738, 0.6441], ["O", 0.5453, 0.1342, 0.7765], ["Ba", 0.0667, 0.2256, 0.8211], ["Sc", 0.4863, 0.8152, 0.6741], ["Sc", 0.6709, 0.8763, 0.4766], ["Sc", 0.2484, 0.6339, 0.5021], ["O", 0.0117, 0.5233, 0.0974], ["O", 0.8463, 0.5019, 0.2966], ["O", 0.8781, 0.6191, 0.9524], ["Sc", 0.5208, 0.6808, 0.3832], ["O", 0.4657, 0.6225, 0.2368], ["O", 0.3629, 0.5671, 0.0216], ["O", 0.272, 0.3035, 0.8404], ["O", 0.6515, 0.5936, 0.471], ["O", 0.3875, 0.2162, 0.6369], ["Sc", 0.7848, 0.6685, 0.255], ["Ba", 0.3293, 0.0836, 0.0147], ["Ba", 0.004, 0.7844, 0.4473], ["Sc", 0.7107, 0.4154, 0.2125], ["O", 0.4608, 0.2803, 0.9628], ["O", 0.1368, 0.0893, 0.6216], ["O", 0.22, 0.1702, 0.1954], ["O", 0.6392, 0.7147, 0.7135], ["O", 0.1865, 0.8133, 0.7915], ["O", 0.1602, 0.9483, 0.1079], ["Sc", 0.5756, 0.2406, 0.089], ["Ba", 0.3337, 0.4356, 0.2897], ["O", 0.8503, 0.1797, 0.3968], ["O", 0.8108, 0.0004, 0.8063], ["Ba", 0.025, 0.661, 0.7879], ["Sc", 0.0901, 0.2822, 0.1612], ["Sc", 0.8264, 0.9205, 0.9809], ["Sc", 0.8373, 0.2006, 0.0819], ["Sc", 0.7085, 0.1392, 0.8211], ["Sc", 0.8677, 0.0507, 0.2815], ["O", 0.4488, 0.8348, 0.3152], ["O", 0.4393, 0.4374, 0.754]]}, "run_times": ["r²SCAN and HSE06 on the channel's crystal in our DFT code (8 atoms): 8 s on 16 vCPUs (Intel Xeon).", "melt and quench of the insulator on the channel with PET-MAD, 10 runs (276 atoms): 620 to 1,332 s each on 16 vCPUs (AMD EPYC, Intel Xeon).", "r²SCAN relaxation of the stack in our DFT code, 10 runs (372 atoms): 246 to 1,023 s each on 16 vCPUs (AMD EPYC, Intel Xeon).", "melt, quench and vibrations of the glass with PET-MAD, on its energy's gradient, 6 runs (108 atoms): 1,756 to 2,033 s each on 4 vCPUs (Intel Xeon).", "r²SCAN relaxation of the glass in our DFT code, 6 runs (108 atoms): 149 to 285 s each on 16 vCPUs (AMD EPYC, Intel Xeon).", "levels of the glass in our DFT code, once with HSE06 and twice with dielectric-dependent PBE0, 6 runs (108 atoms): 293 to 520 s each on 16 vCPUs (AMD EPYC, Intel Xeon)."]}